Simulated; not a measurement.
{"formula": "RbZn2(BO3)Br2", "space_group": "R32", "property": "second-order optical susceptibility", "method": {"name": "r²SCAN perturbation theory to third order, for the electrons at low frequency with the ions held", "program": "The DFT code, with our own scripts for the figures over directions", "known_error": "In our tests on 17 crystals with gaps over 1.5 eV in r²SCAN, a main entry was typically 15% from the one measured with infrared light and at worst 3 times it, in NaNO₂, and small entries were far rougher."}, "notes": ["The response has local fields but no excitons, and keeps r²SCAN's own gap, which is about 4.4 eV on its k-mesh, though a mesh can miss the band edges.", "d is half of χ⁽²⁾, in Voigt's notation with x along a and z along c. Symmetry, and Kleinman's at low frequency, gives the entries that aren't listed, and all change sign in the inverted crystal.", "A powder's d is Kurtz and Perry's root mean square over orientations, which ignores phase matching. The largest d is a size, without its sign.", "Miller's ratio is the powder's d over the cube of the mean linear susceptibility.", "r²SCAN can make the gap of an oxide of Zn far too narrow and the electrons' response too large, as in our tests it made ZnO's d₃₃ three times what Zu et al. (arXiv:2304.14532) measured.", "The remaining notes are on the crystal's structure and ground state.", "The gap in r²SCAN is typically 20 to 30% too narrow, by our tests."], "structure": {"cell": {"a": 4.986, "c": 29.466}, "sites": [["Rb", "3a", 0, 0, 0], ["Zn", "6c", 0, 0, 0.1902], ["B", "3b", 0, 0, 0.5], ["O", "9e", 0.2759, 0, 0.5], ["Br", "6c", 0, 0, 0.2717]], "relaxed_in": "r²SCAN", "starting_structure": "a calculated one from the Open Quantum Materials Database"}, "values": {"powder_d_pm_per_V": 0.44, "largest_d_with_pump_and_harmonic_polarised_alike_pm_per_V": 0.64, "light_polarised_for_that_d": "along a", "d_pm_per_V": {"d11": 0.64}, "refractive_indices_for_light_polarised": {"across c": 1.584, "along c": 1.619}, "miller_ratio_pm_per_V": 0.12}, "ground_state": {"method": "r²SCAN", "program": "dft", "energy_above_hull_meV_per_atom": 0, "magnetic_order": "none"}, "run_times": {"this_property": ["r²SCAN DFPT Raman tensors and χ⁽²⁾ with their ground state (9 atoms, 16 k-points, 108-point k-mesh for the density and further k-points of its own for the field's response): 55 s on 16 vCPUs (Intel Xeon)."]}}